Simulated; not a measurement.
{"material": "Cu3Au", "structure_type": "space group Pm-3m", "space_group": "Pm-3m (221)", "method": "Plane-wave PAW DFT, on a perfect, fully ordered crystal. r²SCAN, PBEsol and RPBE each relaxed it at 0 K within its space group, and searched its primitive cell for a lower electronic or magnetic state. Each keeps its own lattice. The main method is r²SCAN, whose lattice and moments any further method takes, with no such search. Spin–orbit coupling is left out unless it's named. The linearised Boltzmann equation was solved with harmonic phonons and their couplings from density-functional perturbation theory. It leaves out thermal expansion, anharmonicity, defects, and scattering by other electrons or by spins. A mean resistivity is that of the mean conductivity. A mean free path is the Fermi surface's ρλ over the resistivity, unless it's weighted by the current.", "lab_check": "This method missed its lab check. At room temperature the main method differed from the measured phonon-limited resistivities of 10 compounds by a factor of 1.6 on average (7 too low). Studies of one compound can differ by 70%. It differed from 16 less certain values, most of which include defects' resistance, by a factor of 1.9 on average (15 too low).", "conventional_cell_by_method": {"r²SCAN": {"a_A": 3.7339}, "PBEsol": {"a_A": 3.7131}, "RPBE": {"a_A": 3.8224}}, "primitive_cell_in_r²SCAN": {"vectors_A": [[3.7339, 0.0, 0.0], [0.0, 3.7339, 0.0], [0.0, 0.0, 3.7339]], "fractional_sites": [["Cu", 0.0, 0.5, 0.5], ["Cu", 0.5, 0.0, 0.5], ["Cu", 0.5, 0.5, 0.0], ["Au", 0.0, 0.0, 0.0]]}, "by_method": {"r²SCAN": {"resistivity_uohm_cm": {"295 K": 3.09, "373 K": 3.95, "673 K": 7.17}, "at_295_K": {"mean_free_path_nm": 29.7, "current_weighted_mean_free_path_nm": 31.6}, "on_the_0_K_Fermi_surface": {"electron_phonon_coupling": 0.154, "transport_coupling": 0.16, "log_mean_phonon_meV": 13.7, "squared_plasma_energy_eV2": 57.5}}, "PBEsol": {"resistivity_uohm_cm": {"295 K": 3.12, "373 K": 3.99, "673 K": 7.18}, "at_295_K": {"mean_free_path_nm": 30.4, "current_weighted_mean_free_path_nm": 32.5}, "on_the_0_K_Fermi_surface": {"electron_phonon_coupling": 0.139, "transport_coupling": 0.147, "log_mean_phonon_meV": 14.0, "squared_plasma_energy_eV2": 52.2}}, "RPBE": {"resistivity_uohm_cm": {"295 K": 3.31, "373 K": 4.24, "673 K": 7.7}, "at_295_K": {"mean_free_path_nm": 28.1, "current_weighted_mean_free_path_nm": 29.6}, "on_the_0_K_Fermi_surface": {"electron_phonon_coupling": 0.157, "transport_coupling": 0.158, "log_mean_phonon_meV": 12.9, "squared_plasma_energy_eV2": 53.7}}, "r²SCAN with spin–orbit coupling": {"resistivity_uohm_cm": {"295 K": 3.51, "373 K": 4.49, "673 K": 8.12}, "at_295_K": {"mean_free_path_nm": 27.7, "current_weighted_mean_free_path_nm": 29.8}, "on_the_0_K_Fermi_surface": {"electron_phonon_coupling": 0.156, "transport_coupling": 0.163, "log_mean_phonon_meV": 13.6, "squared_plasma_energy_eV2": 51.6}}}, "mean_resistivity_at_295_K": {"range_across_methods_as_percent_of_their_mean": 13.0, "over_copper's_in_the_same_functional": {"r²SCAN": 1.86, "PBEsol": 1.92, "RPBE": 1.78, "r²SCAN with spin–orbit coupling": 2.12}}, "convergence_in_r²SCAN_at_295_K": {"meshes": {"electrons": [16, 16, 16], "phonons": [4, 4, 4], "scattering": [16, 16, 16]}, "compared_with": "only a scattering mesh of half the divisions", "largest_change_of_the_resistivity_along_an_axis_percent": -0.4}, "run_times": ["r²SCAN relaxation of the crystal, with a search for lower electronic states, in the DFT code (4 atoms): 36 s on 32 vCPUs (AMD EPYC).", "PBEsol relaxation of the crystal, with a search for lower electronic states, in the DFT code (4 atoms): 50 s on 32 vCPUs (Intel Xeon).", "RPBE relaxation of the crystal, with a search for lower electronic states, in the DFT code (4 atoms): 25 s on 32 vCPUs (AMD EPYC 9755).", "r²SCAN phonons and phonon-limited resistivity, in the DFT code, 2 runs (4 atoms): 46 to 55 s each on one H100.", "PBEsol phonons and phonon-limited resistivity, in the DFT code, 2 runs (4 atoms): 32 to 33 s each on one H100.", "RPBE phonons and phonon-limited resistivity, in the DFT code, 2 runs (4 atoms): 35 s each on one H100.", "r²SCAN with spin–orbit coupling phonons and phonon-limited resistivity, in the DFT code, 2 runs (4 atoms): 92 to 102 s each on one H100."]}